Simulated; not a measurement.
{"formula": "Yb3Ni6Si2", "space_group": "Im-3m", "property": "Bader charges", "method": {"name": "r²SCAN, with Bader's analysis of the density", "program": "our DFT code", "known_error": "In our tests on over 100 crystals, our DFT code's and VASP's mean charges of an element differed by 0.01 e in the median, and by about 0.3 e at most, in perchlorates, where our DFT code's match a calculation with all the electrons."}, "notes": ["A Bader charge is not an oxidation state: in a salt it's usually smaller, and in an alloy it also counts how the atoms share the space.", "Our own script averages the atoms' charges, and gives any maximum of the density on a bond between two like atoms of a non-metal or metalloid to those atoms.", "Electrons between the atoms, as in an electride, count as an atom's unless the density has a maximum there.", "The values leave out spin–orbit coupling.", "The remaining notes are on the crystal's structure and ground state.", "r²SCAN binds trivalent Yb too weakly, by about 0.6 eV for each Yb atom beyond its usual error, and divalent YbCl₂ by 0.4, in our tests against measurement. It also puts Yb's filled 4f levels too high, which narrows the gap of a compound of divalent Yb or closes it."], "caution": "The crystal's structure or ground state is in some doubt; see the notes after the results.", "values": {"mean_charges_e": {"Yb": 1.27, "Ni": -0.52, "Si": -0.29}, "mean_basin_volumes_Å3": {"Yb": 15.9, "Ni": 13.6, "Si": 16.2}, "electrons_outside_the_atoms_per_formula_unit": 0.1}, "structure": {"cell": {"a": 8.67}, "sites": [["Yb", "12e", 0.2879, 0, 0], ["Ni", "24h", 0, 0.3282, 0.3282], ["Si", "8c", 0.25, 0.25, 0.25]], "relaxed_in": "r²SCAN", "starting_structure": "a calculated one from the Materials Project"}, "ground_state": {"method": "r²SCAN", "program": "our DFT code", "energy_above_hull_meV_per_atom": 0, "magnetic_order": "antiferromagnetic", "kind_of_order_is_decided_in_this_method": false}, "notes_on_the_results": {"notes": ["The density has maxima away from the nuclei, whose 0.10 electrons per formula unit belong to no atom.", "The remaining notes are on the crystal's structure and ground state.", "The magnetic order is undecided, since the lowest states are too close to rank with confidence. DFT often gives a metal weak moments that the real one lacks, so this one's may not be real.", "Spin–orbit coupling takes the ground state's density of states at the Fermi level from 1.13 to 1.86 per eV per atom. So large a change may come from a sharp peak, and is then unreliable.", "Spin–orbit coupling takes the ground state's largest spin moment from 0.36 to 0.21 μB."]}, "run_times": {"this_property": ["Our DFT code, r²SCAN single point with Bader charges (44 atoms, 128 k-points, spin-polarised): 46 min on 16 vCPUs (Intel Xeon)."]}}